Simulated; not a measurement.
{"formula": "CuCoV4O12", "space_group": "P1", "property": "relaxed structure and formation energy", "method": {"name": "r²SCAN+U (U = 2.3 eV on Co and 1 eV on V)", "program": "dft", "known_error": "On oxides and halides with a U in our tests, it missed measured formation enthalpies by 0.03 eV per atom and volumes by 1% on average. Its competing phases and elements may have used one too. Put on one zero, their energies agreed within 0.13 meV per atom in nine of ten, but about one magnetic run in fifty ended in another state."}, "notes": ["A learned potential took the relaxation's first steps, and DFT finished it. No distortion of lower symmetry was looked for, except any that an order of spins or orbitals brings, so the crystal may be unstable against one.", "The hull is built from a list of measured and predicted phases of these elements, in the same method. Most of those were relaxed by a learned potential and then loosely by DFT, which in a few left the potential's cell as it was.", "The energies of the metals with a U, and of O₂, F₂ and Cl₂, each have a shift that is fitted to measured formation enthalpies.", "A label such as V1 counts that element's sites, in the structure's order.", "The formation energy is relative to fcc Cu, Co's fitted energy, V's fitted energy and O₂'s fitted energy.", "Our list of phases has no other structure of this formula, so none was compared.", "r²SCAN binds monovalent Cu in oxides too weakly against divalent Cu and the metal, by about 0.1 eV for each Cu atom in our test against measurement. So it makes Cu₂O unstable against CuO and Cu, though the real one is stable.", "Its gap is called direct or indirect in the zone of the magnetic cell, which is twice as large as the crystal's primitive cell and folds its bands.", "r²SCAN+U can choose the wrong magnetic order, or give one to a crystal that really has none.", "With a U, an order of the d orbitals can distort a crystal far more than it really does."], "caution": "Some of these results are doubtful; see the notes after them.", "structure": {"cell": {"a": 5.845, "b": 6.562, "c": 6.577, "alpha": 83.76, "beta": 76.05, "gamma": 75.6}, "sites": [["Cu", "1a", 0, 0, 0], ["Co", "1a", 0.5035, 0.8359, 0.1631], ["V", "1a", 0.0143, 0.5289, 0.8769], ["V", "1a", 0.4853, 0.3073, 0.2942], ["V", "1a", 0.5182, 0.7083, 0.6917], ["V", "1a", 0.9916, 0.1203, 0.4715], ["O", "1a", 0.023, 0.2927, 0.9972], ["O", "1a", 0.1, 0.9509, 0.2739], ["O", "1a", 0.1917, 0.2873, 0.4383], ["O", "1a", 0.3063, 0.5448, 0.7362], ["O", "1a", 0.4227, 0.8832, 0.8756], ["O", "1a", 0.4676, 0.5412, 0.1719], ["O", "1a", 0.5276, 0.833, 0.4597], ["O", "1a", 0.5855, 0.1239, 0.1181], ["O", "1a", 0.6995, 0.2656, 0.4555], ["O", "1a", 0.8141, 0.5635, 0.7085], ["O", "1a", 0.9012, 0.7262, 0.0472], ["O", "1a", 0.983, 0.9986, 0.7068]], "relaxed_in": "r²SCAN+U (U = 2.3 eV on Co and 1 eV on V)", "before_relaxation": {"source": "a calculated one from the Alexandria database", "space_group": "C2", "cell": {"a": 9.9, "b": 8.908, "c": 5.975, "beta": 108.74}, "sites": [["Cu", "2a", 0, 0, 0], ["Co", "2b", 0, 0.8319, 0.5], ["V", "4c", 0.1997, 0.5037, 0.4835], ["V", "4c", 0.2044, 0.3238, 0.9901], ["O", "4c", 0.1111, 0.8383, 0.8995], ["O", "4c", 0.1201, 0.9985, 0.4234], ["O", "4c", 0.1362, 0.4254, 0.189], ["O", "4c", 0.1417, 0.3997, 0.6974], ["O", "4c", 0.1441, 0.6829, 0.4744], ["O", "4c", 0.1476, 0.1443, 0.9859]]}}, "values": {"formation_energy_eV_per_atom": -2.052, "energy_above_hull_meV_per_atom": 9, "band_gap_eV": 1.11, "gap_is_direct": true, "least_direct_gap_eV": 1.11, "density_g_per_cm3": 3.63, "volume_Å3_per_atom": 13.16, "magnetic_order": "antiferromagnetic", "kind_of_order_is_decided_in_this_method": false, "net_moment_μB_per_formula_unit": 0.0, "dimensions_of_bonding": 3, "is_polar": true, "nearest_neighbours_Å": {"V–O": 1.65, "Cu–O": 1.96, "Co–O": 1.99}, "neighbours": {"Cu": "6 O (4 at 1.96 to 1.99 and 2 at 2.32 to 2.36 Å) [CuO₆ octahedron, uneven bonds, angles 81 to 101°]", "Co": "6 O at 1.99 to 2.25 Å [CoO₆ octahedron, uneven bonds, angles 82 to 97°]", "V1, V2, V3 and V4": "4 O at 1.65 to 1.79 Å [VO₄ tetrahedron, angles 107 to 113°]", "O1 and O12": "1 V at 1.66 Å and 1 Cu at 1.96 Å (V–O–Cu 150°)", "O2 and O11": "1 V at 1.70 Å, 1 Cu at 1.99 Å and 1 Co at 2.22 to 2.25 Å", "O3, O4, O9 and O10": "2 V at 1.76 to 1.79 Å (139 to 142° apart)", "O5 and O8": "1 V at 1.66 Å, 1 Co at 2.03 to 2.04 Å (V–O–Co 124 to 125°) and 1 Cu at 2.32 to 2.36 Å", "O6 and O7": "1 V at 1.65 Å and 1 Co at 1.99 Å (V–O–Co 149°)"}, "shortest_distances_of_other_pairs_Å": {"Cu–Co": 3.25, "Cu–V": 3.26, "Co–V": 3.27, "V–V": 3.31}, "lowest_mixture_of_other_formulas": [{"formula": "CoV2O6", "space_group": "C2/m", "share_of_atoms": 0.5, "formation_energy_eV_per_atom": -2.125, "structure_is_from": "the Materials Project"}, {"formula": "CuV2O6", "space_group": "P-1", "share_of_atoms": 0.5, "formation_energy_eV_per_atom": -1.997, "structure_is_from": "the Materials Project"}], "energy_above_that_mixture_meV_per_atom": 9}, "notes_on_the_results": {"notes": ["The lowest orders that were compared lie within 1 meV per magnetic atom of each other, so in this method the crystal would order only below about 10 K, if at all, unless other pairs of spins couple more strongly.", "The crystal's structure is within 0.1 Å of space group C2.", "The crystal's relaxation began in space group C2 with 18 atoms in the primitive cell, and didn't keep that symmetry.", "Through its 6 O, Cu shares edges with 2 Co, and corners with 6 V. Through its 6 O, Co shares edges with 2 Cu, and corners with 6 V. Through their 4 O, V1 and V4 each share corners with 2 Cu, 1 Co and 2 V (V–O–V 139 to 142°). Through their 4 O, V2 and V3 each share corners with 1 Cu, 2 Co and 2 V (V–O–V 139 to 142°).", "The CoV₂O₆ in the mixture lies 2 meV per atom below a measured form, which is in space group P-1 (COD 2002873).", "The magnetic order is undecided, since the lowest states are too close to rank with confidence.", "The gap depends on the order: in r²SCAN+U and on the same k-points, another state, with a net moment of 4.0 μB per formula unit, has a gap that is 0.08 eV narrower.", "Occupations of the d shells' natural orbitals, out of 1 for each spin, with U = 2.3 eV on Co and 1 eV on V: Co, majority 1.00, 0.99 × 2, 0.98, 0.97 and minority 0.98 × 2, 0.14, 0.09, 0.04; V2, majority 0.37, 0.36, 0.32, 0.30, 0.29 and minority 0.36, 0.34, 0.32, 0.29, 0.27; V3, majority 0.37, 0.35, 0.32, 0.30, 0.28 and minority 0.36, 0.35, 0.32, 0.29, 0.28; V4, majority 0.36, 0.34, 0.33, 0.29 × 2 and minority 0.36, 0.35, 0.32, 0.29, 0.27. Other sites are left out.", "The electrons with a U may settle in several states, and this is the lowest that a search found in this cell. The orbitals with a U have less symmetry than the starting structure, and the atoms were free to follow.", "The crystal has moments on Cu, which has no U, and in our tests on such compounds the gap in r²SCAN+U was typically a third of HSE06's."]}, "run_times": {"relaxation_and_ground_state": ["The learned potential PET-OMat, first guess at the structure, which DFT may not use (18 atoms): 12 s on 4 vCPUs (AMD EPYC).", "r²SCAN+U single point, 3 runs (18 atoms): from 20 s (36 k-points, light settings) to 64 s (45 k-points, spin-polarised) on 4 vCPUs (AMD EPYC), summing to 2.2 min.", "r²SCAN+U single point, 31 runs (spin-polarised): from 9 s (18 atoms, 36 k-points, light settings) to 97 s (36 atoms, 105 k-points) on 16 vCPUs (AMD EPYC), summing to 13 min.", "r²SCAN+U search for the lowest filling of the orbitals, 3 runs (spin-polarised, light settings): from 59 s (36 atoms, 6 k-points) to 5.5 min (18 atoms, 12 k-points) on 4 vCPUs (AMD EPYC), summing to 11 min.", "r²SCAN+U relaxation, 9 runs (18 atoms): from 17 s (45 k-points, spin-polarised, 3 steps) to 2.2 min (210 k-points, spin-polarised, 3 steps) on 16 vCPUs (AMD EPYC), summing to 7.8 min.", "r²SCAN+U single point with band energies, 2 runs (36 atoms, 105 k-points, spin-polarised): 1.9 min (bands at 24 k-points) and 3.4 min (bands at 113 k-points) on 16 vCPUs (AMD EPYC).", "Together these used 8.0 vCPU-hours."]}}